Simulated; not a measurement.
{"formula": "K2TiO3", "space_group": "Cmcm", "property": "point defect", "of": {"defect": "Al on Ti's site"}, "method": {"name": "HSE06 supercell at one k-point, with the atoms held where r²SCAN left them after a search in PBEsol, and corrected for its size", "program": "VASP 6.6.1, with our DFT code for the band gap and the permittivities, and pydefect 0.10.1 for the correction"}, "notes": ["Charges from +1 to −1 were calculated, in a supercell of 72 atoms whose images lie 10.0 Å apart. There, at one mean-value k-point, away from Γ, VASP relaxed twelve defect structures with PBEsol, and then, with r²SCAN, the best at each charge that the defect held. A relaxation stops, often at its first step in the second functional, once it is predicted to gain under 4 meV more in the first or 8 meV in the second, and that gain is counted. One that runs out of steps may have up to 50 meV left. The size correction (after Kumagai and Oba) uses a static permittivity of 7 to 24 by axis.", "This Al has no valence electron left to give once the defect's charge is −1, so at +1 the further holes are on the host's atoms. Only the nearest neighbours are listed, so longer bonds may be left out.", "In such a compound of Ti, HSE06's gap may be too wide as well as too narrow, and the levels' depths err with it.", "The remaining notes are on the crystal's structure and ground state.", "In a wide-gap oxide of Ti, V, Nb, Ta, Mo or W, the gap in r²SCAN is typically 0 to 15% below the measured edge of absorption, by our tests."], "caution": "Some of these results are doubtful; see the notes after them.", "structure": {"cell": {"a": 10.029, "b": 6.955, "c": 5.446}, "sites": [["K", "8g", 0.1624, 0.1482, 0.25], ["Ti", "4c", 0, 0.5852, 0.25], ["O", "4c", 0, 0.8379, 0.25], ["O", "8e", 0.3737, 0, 0]], "relaxed_in": "r²SCAN", "starting_structure": "a calculated one from the Materials Project"}, "values": {"host_band_gap_eV": 5.19, "stable_charges": [1, 0, -1], "transition_levels": [{"charges": "+1/0", "above_valence_band_eV": 1.23, "below_conduction_band_eV": 3.96}, {"charges": "0/-1", "above_valence_band_eV": 1.52, "below_conduction_band_eV": 3.67}]}, "ground_state": {"method": "r²SCAN", "program": "our DFT code", "energy_above_hull_meV_per_atom": 0, "magnetic_order": "none"}, "notes_on_the_results": {"notes": ["VASP then ran HSE06 on three of the defect's structures and on the perfect cell, with the atoms held. Those are the states that were stable in r²SCAN or might become so, and the hybrid hasn't tested any other charge. The valence-band top is the perfect cell's highest level, moved by r²SCAN's step from its k-point to the true top, and the gap of 5.2 eV is HSE06's by our DFT code.", "As the Fermi level rises through the gap, the defect's charge goes from +1 to 0, then −1. (+1/0) lies 1.23 eV above the valence-band top and 3.96 eV below the conduction-band bottom. (0/−1) lies 1.52 eV above the valence-band top and 3.67 eV below the conduction-band bottom.", "Counting from the valence-band top, the study from r²SCAN's energies, in the same gap, has (+1/0) at 0.92 eV; (0/−1) at 1.51 eV.", "At a charge of −1, it has 5 O at 1.76 to 1.95 Å, where Ti had 5 O at 1.76 to 1.95 Å. At a charge of 0, with one unpaired electron and 72% of the atoms' spin on one O, it has 5 O at 1.80 to 1.90 Å, where Ti had 5 O at 1.76 to 1.95 Å. At a charge of +1, it has 5 O at 1.77 to 2.05 Å, where Ti had 5 O at 1.76 to 1.95 Å, and lies 0.3 Å off the site, and one O atom has moved 1.0 Å off its site, and two O have formed a bond of 1.55 Å.", "At a charge of 0, HSE06 leaves a force of 0.8 eV/Å, net of any in the perfect cell, on an atom, so that state might gain up to some tenths of an eV by relaxing."], "on_the_method": {"known_error": "Only two deep acceptors' levels were checked, which were 0.06 and 0.13 eV deeper than measured."}}, "run_times": {"this_property": ["Our DFT code, r²SCAN single point (12 atoms, 75 k-points): 8 s on 4 vCPUs (AMD EPYC).", "Our DFT code, HSE06 single point with band energies (12 atoms, 36 k-points, bands at 2 k-points): 36 s on 16 vCPUs (AMD EPYC).", "Our DFT code, r²SCAN single point with band energies (12 atoms, 90 k-points, bands at 4 k-points): 8 s on 4 vCPUs (AMD EPYC).", "Our DFT code, r²SCAN DFPT Γ-point phonons, permittivity and Born charges with their ground state (12 atoms, 75 k-points, further k-points of its own for the field's response): 27 s on 16 vCPUs (AMD EPYC).", "pydefect, finite-size charge corrections, 14 runs: 2 to 5 s each on 4 vCPUs, summing to 38 s.", "Its runs, timed or not, include those on the perfect crystal, and the semilocal search for the defect's structures."]}}